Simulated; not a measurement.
{"formula": "Sr3Au4Zn4", "space_group": "Immm", "property": "Bader charges", "method": {"name": "r²SCAN, with Bader's analysis of the density", "program": "our DFT code", "known_error": "In our tests on over 100 crystals, our DFT code's and VASP's mean charges of an element differed by 0.01 e in the median, and by about 0.3 e at most, in perchlorates, where our DFT code's match a calculation with all the electrons."}, "notes": ["Sites are numbered by element in the order of the structure's list, and are given only where an element's atoms differ by 0.05 e or more.", "A Bader charge is not an oxidation state: in a salt it's usually smaller, and in an alloy it also counts how the atoms share the space.", "Our own script averages the atoms' charges, and gives any maximum of the density on a bond between two like atoms of a non-metal or metalloid to those atoms.", "Electrons between the atoms, as in an electride, count as an atom's unless the density has a maximum there.", "The values leave out spin–orbit coupling."], "values": {"mean_charges_e": {"Sr": 1.43, "Au": -1.17, "Zn": 0.1}, "charges_of_unlike_sites_e": {"Au1": -1.12, "Au2": -1.21, "Zn1": 0.26, "Zn2": -0.07}, "mean_basin_volumes_Å3": {"Sr": 19.5, "Au": 30.8, "Zn": 18.8}}, "structure": {"cell": {"a": 4.263, "b": 4.475, "c": 26.964}, "sites": [["Sr", "2a", 0, 0, 0], ["Sr", "4j", 0.5, 0, 0.3515], ["Au", "4i", 0, 0, 0.4476], ["Au", "4j", 0.5, 0, 0.1952], ["Zn", "4i", 0, 0, 0.2511], ["Zn", "4j", 0.5, 0, 0.0994]], "relaxed_in": "r²SCAN", "starting_structure": "a calculated one from the Open Quantum Materials Database"}, "ground_state": {"method": "r²SCAN", "program": "our DFT code", "energy_above_hull_meV_per_atom": 0, "magnetic_order": "none"}, "run_times": {"this_property": ["Our DFT code, r²SCAN single point with Bader charges (11 atoms, 400 k-points): 17 s on 16 vCPUs (AMD EPYC)."]}}